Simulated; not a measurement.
{"formula": "Ca5(PO4)3F", "space_group": "P6_3/m", "property": "the elastic constants, and the bulk, shear and Young's moduli", "method": {"name": "small strains, starting from the crystal as relaxed in optB86b-vdW", "program": "VASP 6.6.1", "run_in": "optB86b-vdW", "as_run": ["VASP strained the relaxed crystal, in optB86b-vdW."], "in_general": "The cell is strained slightly along each independent direction, its atoms are relaxed, and the elastic constants are read from the stresses, in the ground state's own method and magnetic order. The moduli are Hill's means for a dense polycrystal at 0 K. They say how a perfect crystal gives at first, and nothing of when it yields or breaks. Our DFT code, VASP or ABINIT gives the forces and stresses, and our own scripts fit the constants to them. Outside our DFT code they also relax the atoms, and they correct VASP's stress for its cutoff."}, "notes": ["VASP strained the relaxed crystal, in optB86b-vdW."], "caution": "Some of these results are doubtful; see the notes after them.", "values": {"bulk_modulus_in_GPa": null, "shear_modulus_in_GPa": null, "Young's_modulus_in_GPa": null}, "structure": {"cell": {"a": 9.368, "c": 6.867}, "sites": [["Ca", "4f", "1/3", "2/3", 0.0004], ["Ca", "6h", 0.0054, 0.2477, 0.25], ["P", "6h", 0.3985, 0.3686, 0.25], ["O", "6h", 0.1591, 0.6739, 0.25], ["O", "6h", 0.5323, 0.1228, 0.25], ["O", "12i", 0.0864, 0.3415, 0.5684], ["F", "2a", 0, 0, 0.25]], "relaxed_in": "optB86b-vdW", "starting_structure": "a measured one from the Crystallography Open Database"}, "notes_on_the_results": {"notes": ["Stiffness: a strain of about 1% moves atoms by up to 0.16 Å, too far for the stresses to be taken as linear in it, so there are no reliable elastic constants. The crystal is very soft along that motion, or unstable. Atoms of the site O3 move furthest, one of them roughly along [21−1], under the strain ε₁ = −1%, ε₄ = −1.5% (x along a and y in the plane of a and b).", "A linear fit to the stresses all the same gives, in GPa, C₁₁ = 148, C₁₂ = 48.3, C₁₃ = 64.9, C₃₃ = 189, C₄₄ = 30.3 (atoms relaxed under strains of about 1%, x along a and y in the plane of a and b). Hill's mean of those gives a bulk modulus of 92.2 GPa and a shear modulus of 41.1 GPa. These numbers may be far off, and don't count as results."]}, "run_times": {"this_calculation": ["The learned potential PET-OMat, finite-difference Hessian to precondition DFT's relaxation, 4 runs (42 atoms): 10 to 19 s each on 4 vCPUs (Intel Xeon), summing to 57 s.", "VASP, optB86b-vdW relaxation in a fixed cell for the elastic constants, 4 runs (42 atoms, 45 k-points): from 7.6 min (3 steps) to 50 min (8 steps) on 32 vCPUs, summing to 1.9 h.", "Together these used 61 vCPU-hours."]}}